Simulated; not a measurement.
{"formula": "TaNi7As2", "space_group": "I4/mmm", "property": "electric field gradients and quadrupole couplings", "method": {"name": "r²SCAN", "program": "our DFT code", "known_error": "In our tests on 74 crystals, none a known magnet or with a U, 83 quadrupole couplings lay typically 10% from the measured ones, but small ones can be far off, and in four salts with nearly degenerate d orbitals Fe's Mössbauer splittings were mostly 1.6 to 3 times too large."}, "notes": ["The gradients are for atoms at rest. Vzz is the tensor's principal value of largest size. A coupling is the size of eQVzz/h, for the isotope's tabulated quadrupole moment Q (Stone, IAEA, INDC(NDS)-0833, 2021). A site's number counts its element's sites in the structure's order.", "Spin–orbit coupling is left out, which can move the gradients at and beside Ta. In our tests it moved some heavy elements' by next to nothing, and Bi's in Bi₂Se₃ by over half.", "The gradients are those of the magnetic state, whose order, uneven filling of the orbitals or slight distortion can give a site a gradient or an asymmetry that the structure's symmetry forbids. Where it makes a site's atoms differ, the largest is given. An NQR line leaves out the hyperfine field of that order, which would split it."], "caution": "Some of these results are doubtful; see the notes after them.", "values": {"sites": {"Ta": {"Vzz_1e21_V_per_m2": -0.91, "asymmetry": 0.0, "isotope": "181Ta", "quadrupole_coupling_size_MHz": 69.7, "highest_NQR_line_MHz": 14.9}, "Ni1": {"Vzz_1e21_V_per_m2": -2.05, "asymmetry": 0.0, "isotope": "61Ni", "quadrupole_coupling_size_MHz": 8.04, "highest_NQR_line_MHz": 4.02}, "Ni2": {"Vzz_1e21_V_per_m2": 0.83, "asymmetry": 0.0, "isotope": "61Ni", "quadrupole_coupling_size_MHz": 3.23, "highest_NQR_line_MHz": 1.62}, "Ni3": {"Vzz_1e21_V_per_m2": 0.39, "asymmetry": 0.42, "isotope": "61Ni", "quadrupole_coupling_size_MHz": 1.51, "highest_NQR_line_MHz": 0.779}, "As": {"Vzz_1e21_V_per_m2": 2.79, "asymmetry": 0.0, "Vzz_axis": "along c", "isotope": "75As", "quadrupole_coupling_size_MHz": 21.0, "highest_NQR_line_MHz": 10.5}}}, "structure": {"cell": {"a": 3.669, "c": 19.024}, "sites": [["Ta", "2a", 0, 0, 0], ["Ni", "2b", 0, 0, 0.5], ["Ni", "4d", 0, 0.5, 0.25], ["Ni", "8g", 0, 0.5, 0.094], ["As", "4e", 0, 0, 0.3263]], "relaxed_in": "r²SCAN", "starting_structure": "a calculated one from the Alexandria database"}, "ground_state": {"method": "r²SCAN", "program": "our DFT code", "energy_above_hull_meV_per_atom": 50, "magnetic_order": "ferromagnetic", "kind_of_order_is_decided_in_this_method": false}, "notes_on_the_results": {"notes": ["By Löwdin's projections, As's p orbital along the axis of Vzz holds 1.29 electrons, and the two across it 1.34 each on average. These counts move charge from anions to cations, so they compare only between sites with like neighbours, and to about 0.03 electron. In our tests an imbalance of under 0.2 electron followed the gradient poorly.", "The gradient at Ni1, Ni2 and Ni3 is less sure than the known error says. In our repeats of gradients over 0.3 × 10²¹ V/m² that passed our other checks, our DFT code's and VASP's sizes differed by over a quarter at 17 of 48 sites of Ni and 12 of 44 of Ir, against 4% of all others.", "At Ta, Ni1, Ni2 and Ni3, a coarser mesh of k-points may change the gradient by up to a quarter, or by 0.04 × 10²¹ V/m² where it is small.", "The remaining notes are on the crystal's structure and ground state.", "The magnetic order is undecided, since the lowest states are too close to rank with confidence. DFT often gives a metal weak moments that the real one lacks, so this one's may not be real."]}, "run_times": {"this_property": ["Our DFT code, r²SCAN single point with electric field gradients, 2 runs (10 atoms, spin-polarised): 81 s (3,125 k-points) and 90 s (1,600 k-points) on 16 vCPUs (Intel Xeon).", "Our DFT code, r²SCAN single point (10 atoms, 784 k-points, spin-polarised): 19 s on 16 vCPUs (AMD EPYC).", "Together these used 51 vCPU-minutes."]}}